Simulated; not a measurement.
{"formula": "RbMgPO4", "space_group": "Pnma", "property": "surface energy and band edges", "of": {"face": "(1 0 0)", "termination": "Rb, with O at 0.19 Å beneath it as cut"}, "method": {"name": "r²SCAN on a slab", "program": "dft"}, "notes": ["The cut breaks 15.0 Rb–O (2.95 to 3.64 Å) and 3.8 Mg–O (1.90 Å) bonds per nm², for the two new faces together.", "The slab is bare and stoichiometric. A learned potential (PET-OMat) chose its cut and starting positions, from which r²SCAN relaxed it, with its middle held.", "The remaining notes are on the crystal's structure and ground state.", "A real form can lie above another if it is made at high pressure or temperature. DFT can also misrank two forms, as r²SCAN puts rutile above anatase, and hcp Co above bcc.", "The gap in r²SCAN is typically 20 to 30% too narrow, by our tests."], "caution": "Some of these results are doubtful; see the notes after them.", "structure": {"cell": {"a": 8.652, "b": 5.536, "c": 9.628}, "sites": [["Rb", "4c", 0.0269, 0.25, 0.1825], ["Mg", "4c", 0.33, 0.25, 0.8971], ["P", "4c", 0.2232, 0.25, 0.56], ["O", "4c", 0.0487, 0.25, 0.5812], ["O", "4c", 0.3091, 0.25, 0.6992], ["O", "8d", 0.2262, 0.5247, -0.023]], "relaxed_in": "r²SCAN", "starting_structure": "a calculated one from the Materials Project", "slab": {"atoms": 84, "thickness_A": 26.0, "surface_cell": {"a": 5.54, "b": 9.63, "gamma": 90.0}}}, "values": {"surface_energy_J_per_m2": null, "ionisation_energy_eV": null, "electron_affinity_eV": null}, "ground_state": {"method": "r²SCAN", "program": "dft", "energy_above_hull_meV_per_atom": 13, "magnetic_order": "none"}, "notes_on_the_results": {"notes": ["More than 3.5 Å below the face, neighbouring atoms move 0.5 Å against each other as the slab relaxes, so it may no longer be a piece of this crystal. So its figures are unreliable, and none is given as a value.", "The remaining notes are on the crystal's structure and ground state.", "The crystal's relaxation moved far from the starting structure.", "The crystal lies 13 meV per atom above another structure of this formula, one from the Materials Project in space group Pna2_1."], "on_the_method": {"known_error": "None applies, since it gives no value."}}, "run_times": {"this_property": ["The learned potential PET-OMat, first guess at the structure, which DFT may not use (28 atoms): 12 s on 4 vCPUs (AMD EPYC).", "The learned potential PET-OMat, screening and relaxations of candidate slabs, 3 runs (at most 128 atoms): from 9.1 min (1 face) to 29 min (13 faces) on 16 vCPUs (AMD EPYC), summing to 52 min.", "r²SCAN relaxation in a fixed cell, 4 runs (6 k-points, cell with vacuum): from 22 s (56 atoms, 6 steps) to 71 s (84 atoms, 9 steps) on 16 vCPUs, summing to 2.9 min.", "r²SCAN relaxation in a fixed cell (56 atoms, 6 k-points, cell with vacuum, 9 steps): 5 s on one H100 GPU.", "r²SCAN single point, 6 runs: from 14 s (28 atoms, 36 k-points) to 86 s (56 atoms, 12 k-points, cell with vacuum) on 4 vCPUs, summing to 3.9 min.", "r²SCAN single point, 3 runs (cell with vacuum): from 22 s (56 atoms, 6 k-points) to 37 s (84 atoms, 12 k-points) on 16 vCPUs, summing to 84 s.", "r²SCAN single point with band energies, 2 runs (84 atoms, 12 k-points, cell with vacuum): 58 s (bands at 18 k-points) and 2.9 min (bands at 22 k-points) on 16 vCPUs (Intel Xeon).", "r²SCAN single point with band energies, 2 runs (28 atoms, bands at 1 k-point): 11 s (18 k-points) and 12 s (16 k-points) on 4 vCPUs (AMD EPYC).", "HSE06 single point, 2 runs: 14 s (28 atoms, 18 k-points) and 83 s (56 atoms, 6 k-points, cell with vacuum) on 16 vCPUs (AMD EPYC).", "Together these used 17 vCPU-hours and 5 s of an H100.", "These runs were for 3 cuts of its faces together."]}}